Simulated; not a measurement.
{"formula": "Sr2CoGa6", "space_group": "C2/m", "property": "magnetic ground state among collinear orders", "method": {"name": "r²SCAN", "program": "dft", "known_error": "On metals of V to Ni other than oxides and halides in our tests, it told rightly whether a magnet has a net moment or is an antiferromagnet in 82 of 96, made strong magnets' net moments 14% too large on average, and gave moments to 13 of 22 that have no magnetic order. Its competing phases and elements may have used any of our builds. Put on one zero, their energies agreed within 0.13 meV per atom in nine of ten, but about one magnetic run in fifty ended in another state."}, "notes": ["The moments are spins alone, and a site's is that within a sphere whose radius is about 0.4 of its atom's shortest bond.", "r²SCAN puts the magnetic metals Cr, Fe and Co too low in energy beside many of their compounds, so one that has been made can seem unstable, most of all where that element is among its competing phases.", "Plain r²SCAN's moments in the antiferromagnetic metals that we tested were about right where the measured ones are large, but 1 to 2 μB too high where those are about 2 μB or less. Plain r²SCAN also gives moments, small or large, to many metals that have no magnetic order."], "caution": "Some of these results are doubtful; see the notes after them.", "values": {"magnetic_order": "antiferromagnetic", "kind_of_order_is_decided_in_this_method": false, "net_moment_μB_per_formula_unit": 0.0, "site_moments_μB": {"Co": [0.97, -0.97]}, "list_of_orders": [{"order": "the ground state's order (spins opposed in none of the Co–Co pairs at 5.31 Å, all at 5.99 Å and half at 6.73 Å)", "energy_meV_per_magnetic_atom": -6.6}, {"order": "parallel spins", "energy_meV_per_magnetic_atom": 0}, {"order": "spins opposed in none of the Co–Co pairs at 5.31 Å, none at 5.99 Å and all at 6.73 Å", "energy_meV_per_magnetic_atom": 3.6}, {"order": "spins opposed in all of the Co–Co pairs at 5.31 Å, none at 5.99 Å and all at 6.73 Å", "energy_meV_per_magnetic_atom": 8.5}]}, "structure": {"cell": {"a": 12.063, "b": 5.994, "c": 5.307, "beta": 91.27}, "sites": [["Sr", "4i", 0.3047, 0, 0.2127], ["Co", "2a", 0, 0, 0], ["Ga", "4i", 0.1204, 0, 0.6517], ["Ga", "8j", 0.0661, 0.281, 0.2825]], "relaxed_in": "r²SCAN", "starting_structure": "a calculated one from the Alexandria database"}, "ground_state": {"method": "r²SCAN", "program": "dft", "energy_above_hull_meV_per_atom": 145}, "notes_on_the_results": {"notes": ["By their coarse meshes of k-points, the list's energies can be several meV off.", "The crystal's relaxation began in space group P-3m1 with 9 atoms in the primitive cell, and didn't keep that symmetry.", "The magnetic order is undecided, since the lowest states are too close to rank with confidence. One of them has a net moment of 0.8 μB per formula unit, and the values are for another. Spins are parallel out to 5.31 Å, and opposed in all of the Co–Co pairs at 5.99 Å and in half at 6.73 Å. The spins form alternating (1 −1 0) layers, 5.4 Å apart. Only some starts reach its moments, and DFT often gives such a metal moments that the real one lacks, so this one's may not be real.", "This is the lowest state found from 15 collinear starts. The list's distances and energies, per Co, are from rougher runs with fewer k-points, on one structure close to the final one. With the two compared states relaxed and with the full k-points, this state lies 3.8 meV per Co below parallel spins. The list leaves out further states."]}}